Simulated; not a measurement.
{"formula": "Sc(HPO4)(H2PO4)·H2O", "space_group": "P2_1/c", "property": "relaxed structure and formation energy", "method": {"name": "r²SCAN", "program": "dft", "known_error": "On oxides and halides in our tests, it missed measured formation enthalpies by 0.07 eV per atom and volumes by 1% on average. Its competing phases and elements may have used any of our builds. Put on one zero, their energies agreed within 0.13 meV per atom in nine of ten, but about one magnetic run in fifty ended in another state."}, "notes": ["The hull is built from a list of measured and predicted phases of these elements, in the same method. Most of those were relaxed by a learned potential and then loosely by DFT, which in a few left the potential's cell as it was.", "In our tests the cohesive energies of 22 transition metals missed by 0.4 eV per atom on average, and a compound carries its elements' errors in proportion.", "The formation energy leaves out zero-point energy, which matters with so much hydrogen.", "A label such as H1 counts that element's sites, in the structure's order.", "The gap in r²SCAN is typically 20 to 30% too narrow, by our tests."], "caution": "Some of these results are doubtful; see the notes after them.", "structure": {"cell": {"a": 5.343, "b": 8.965, "c": 14.812, "beta": 96.15}, "sites": [["Sc", "4e", 0.238, 0.0251, 0.3456], ["H", "4e", 0.1423, 0.4924, 0.3575], ["H", "4e", 0.2461, 0.1894, 0.9385], ["H", "4e", 0.2401, 0.7085, 0.0441], ["H", "4e", 0.3445, 0.1892, 0.177], ["H", "4e", 0.4205, 0.4992, 0.4016], ["P", "4e", 0.2254, 0.1634, 0.5627], ["P", "4e", 0.2827, 0.7574, 0.6914], ["O", "4e", 0.0432, 0.6169, 0.9269], ["O", "4e", 0.0881, 0.6251, 0.2082], ["O", "4e", 0.2538, 0.0363, 0.9104], ["O", "4e", 0.2372, 0.6122, 0.7396], ["O", "4e", 0.2444, 0.1978, 0.4588], ["O", "4e", 0.2598, 0.7106, 0.5879], ["O", "4e", 0.2923, 0.1833, 0.1096], ["O", "4e", 0.4176, 0.0455, 0.5918], ["O", "4e", 0.4482, 0.186, 0.2812]], "relaxed_in": "r²SCAN", "before_relaxation": {"source": "a measured one from the Crystallography Open Database", "space_group": "P2_1/c", "cell": {"a": 5.305, "b": 8.823, "c": 14.779, "beta": 95.68}, "sites": [["Sc", "4e", 0.2398, 0.0364, 0.3506], ["H", "4e", 0.204, 0.503, 0.3297], ["H", "4e", 0.242, 0.0931, 0.907], ["H", "4e", 0.2727, 0.7216, 0.0538], ["H", "4e", 0.3163, 0.1892, 0.1622], ["H", "4e", 0.347, 0.555, 0.41], ["P", "4e", 0.2239, 0.1616, 0.5593], ["P", "4e", 0.2839, 0.7417, 0.6902], ["O", "4e", 0.0463, 0.6227, 0.922], ["O", "4e", 0.0921, 0.638, 0.2075], ["O", "4e", 0.2222, 0.0011, 0.8882], ["O", "4e", 0.2336, 0.5928, 0.7351], ["O", "4e", 0.2419, 0.1906, 0.459], ["O", "4e", 0.2618, 0.6992, 0.5848], ["O", "4e", 0.2917, 0.1784, 0.1056], ["O", "4e", 0.4143, 0.0469, 0.5979], ["O", "4e", 0.4445, 0.2027, 0.283]]}}, "values": {"formation_energy_eV_per_atom": -2.05, "energy_above_hull_meV_per_atom": 14, "cohesive_energy_eV_per_atom": 4.88, "band_gap_eV": 5.48, "gap_is_direct": true, "least_direct_gap_eV": 5.48, "density_g_per_cm3": 2.41, "volume_Å3_per_atom": 10.37, "magnetic_order": "none", "dimensions_of_bonding": 3, "is_polar": false, "nearest_neighbours_Å": {"H–O": 0.97, "P–O": 1.5, "Sc–O": 1.99}, "neighbours": {"Sc": "6 O at 1.99 to 2.28 Å [ScO₆ octahedron, uneven bonds, angles 84 to 97°]", "H1 and H5": "1 O at 0.97 Å, facing 1 O at 2.27 to 2.50 Å (O–H···O 148 to 153°)", "H2": "1 O at 1.06 Å, facing 1 O at 1.44 Å (O–H···O 179°)", "H3": "1 O at 0.97 Å, facing 1 O at 2.10 Å (O–H···O 149°)", "H4": "1 O at 1.01 Å, facing 1 O at 1.58 Å (O–H···O 174°)", "P1 and P2": "4 O at 1.50 to 1.58 Å", "O1, O2, O4, O8 and O9": "1 P at 1.50 to 1.54 Å and 1 Sc at 1.99 to 2.12 Å (P–O–Sc 129 to 156°)", "O3": "2 H at 0.97 Å (107° apart)", "O5": "1 H at 1.06 Å, 1 P at 1.58 Å and 1 Sc at 2.28 Å (P–O–Sc 126°)", "O6 and O7": "1 H at 0.97 to 1.01 Å and 1 P at 1.56 to 1.58 Å"}, "lowest_mixture_of_other_formulas": [{"formula": "Sc(H2PO4)3", "space_group": "R3c", "share_of_atoms": 0.647, "formation_energy_eV_per_atom": -2.041, "structure_is_from": "the Materials Project"}, {"formula": "H2O", "space_group": "Cmc2_1", "share_of_atoms": 0.176, "formation_energy_eV_per_atom": -1.045, "structure_is_from": "the Materials Project"}, {"formula": "ScPO4", "space_group": "I4_1/amd", "share_of_atoms": 0.176, "formation_energy_eV_per_atom": -3.164, "structure_is_from": "the Materials Project"}], "energy_above_that_mixture_meV_per_atom": 14}, "measured": ["The calculation began from the structure of COD 4000301 (Bull et al., Chemistry of Materials, 2003, doi:10.1021/cm030306f).", "Measured: volume 10.12 Å³/atom (173 K, diffraction)."], "notes_on_the_results": {"notes": ["DFT reaches this structure both by itself and after a learned potential has taken the relaxation's first steps. No distortion of lower symmetry was looked for, except any that an order of spins or orbitals brings, so the crystal may be unstable against one.", "The crystal's relaxation moved far from the starting structure.", "Through its 6 O, Sc shares corners with 6 P. Through its 4 O, each P shares corners with 3 Sc.", "The formation energy is relative to hcp Sc (ferromagnetic in r²SCAN, unlike the real metal; the moments lower that metal by about 40 meV per Sc atom), H₂ molecules, black P (measured enthalpies usually start from red P or else from white P, which lies higher) and O₂ molecules.", "No moments survive from a start with parallel spins.", "The band gap is direct, at Γ."]}, "run_times": {"relaxation_and_ground_state": ["The learned potential PET-MAD, first guess at the structure, which DFT may not use (68 atoms): 52 s on 4 vCPUs (AMD EPYC).", "r²SCAN single point, 2 runs (68 atoms, 16 k-points, spin-polarised): 15 to 16 s each on 16 vCPUs (AMD EPYC).", "r²SCAN relaxation, 3 runs (68 atoms): from 22 s (60 k-points, 2 steps) to 34 s (16 k-points, 11 steps) on 16 vCPUs (AMD EPYC), summing to 87 s.", "r²SCAN single point with band energies, 2 runs (68 atoms, 16 k-points): 11 s (bands at 5 k-points) and 24 s (bands at 44 k-points) on 16 vCPUs (AMD EPYC).", "Together these used 44 vCPU-minutes."]}}